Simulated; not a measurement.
{"formula": "NbTeSe2", "space_group": "P2/m", "property": "Bader charges", "method": {"name": "r²SCAN+rVV10, with Bader's analysis of the density", "program": "our DFT code", "known_error": "In our tests on over 100 crystals, our DFT code's and VASP's mean charges of an element differed by 0.01 e in the median, and by about 0.3 e at most, in perchlorates, where our DFT code's match a calculation with all the electrons."}, "notes": ["A Bader charge is not an oxidation state: in a salt it's usually smaller, and in an alloy it also counts how the atoms share the space.", "Our own script averages the atoms' charges, and gives any maximum of the density on a bond between two like atoms of a non-metal or metalloid to those atoms.", "Electrons between the atoms, as in an electride, count as an atom's unless the density has a maximum there.", "The values leave out spin–orbit coupling."], "values": {"mean_charges_e": {"Nb": 1.56, "Te": 0.02, "Se": -0.79}, "mean_basin_volumes_Å3": {"Nb": 13.3, "Te": 36.7, "Se": 26.4}}, "structure": {"cell": {"a": 6.027, "b": 3.395, "c": 10.217, "beta": 100.44}, "sites": [["Nb", "1a", 0, 0, 0], ["Nb", "1e", 0.5, 0.5, 0], ["Te", "2m", 0.2278, 0, 0.5393], ["Se", "2m", 0.382, 0, 0.1667], ["Se", "2n", 0.1185, 0.5, 0.834]], "relaxed_in": "r²SCAN+rVV10", "starting_structure": "a calculated one from the Alexandria database"}, "ground_state": {"method": "r²SCAN+rVV10", "program": "our DFT code", "energy_above_hull_meV_per_atom": 106, "magnetic_order": "none"}, "run_times": {"this_property": ["Our DFT code, r²SCAN+rVV10 single point with Bader charges (8 atoms, 448 k-points): 35 s on 16 vCPUs (Intel Xeon)."]}}